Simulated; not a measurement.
{"formula": "RbAuH", "space_group": "Cmmm", "property": "effective masses", "method": {"name": "r²SCAN+rVV10 without spin–orbit coupling or phonons, as the bare bands' conductivity masses, averaged over each edge's carriers at 300 K", "program": "The DFT code and BoltzTraP2 26.3.1"}, "notes": ["A carrier's mass is the harmonic mean over directions.", "The distance to the next band is the least at one k-point, among the states within 0.1 eV of the edge.", "Spin–orbit coupling on its heavy atoms can change the masses markedly.", "Coordinates of k are in the reciprocal axes of the conventional cell."], "caution": "Some of these results are doubtful; see the notes after them.", "values": {"electron_mass_mₑ": 0.37, "electron_masses_by_direction_mₑ": {"along b": 0.26, "along a": 0.48, "along c": 0.48}, "electron_density_of_states_mass_mₑ": 0.43, "effective_density_of_conduction_states_at_300_K_per_cm3": 7.2e+18, "conduction_bottom_at": "zone-boundary point k = (0, 1, 0)", "distance_to_the_next_conduction_band_eV": 2.02, "hole_mass_mₑ": 0.57, "hole_masses_by_direction_mₑ": {"along a": 0.24, "along c": 0.98, "along b": 5.3}, "hole_density_of_states_mass_mₑ": 1.5, "effective_density_of_valence_states_at_300_K_per_cm3": 4.5e+19, "valence_top_at": "near k = (0.54, 0, 0.5)", "distance_to_the_next_valence_band_eV": 1.66}, "structure": {"cell": {"a": 8.377, "b": 8.582, "c": 3.934}, "sites": [["Rb", "4i", 0, 0.2074, 0], ["Au", "4h", 0.3434, 0, 0.5], ["H", "4h", 0.1429, 0, 0.5]], "relaxed_in": "r²SCAN+rVV10", "starting_structure": "a calculated one from the Alexandria database"}, "ground_state": {"method": "r²SCAN+rVV10", "program": "dft", "energy_above_hull_meV_per_atom": 42, "magnetic_order": "none"}, "notes_on_the_results": {"notes": ["The gap of these bands, 0.43 eV, is well under HSE06's with spin–orbit coupling, 0.90, so a light band's mass is probably too light.", "The remaining notes are on the crystal's structure and ground state.", "The crystal's relaxation began in space group P2/m with 6 atoms in the primitive cell, and ended within 0.03 Å of the higher symmetry of space group Cmmm.", "In r²SCAN+rVV10, a gap as narrow as this crystal's is often half the real one, or less."], "on_the_method": {"known_error": "These bands' gap is far from HSE06's, which our tests don't cover, and a light band's mass can then be off by a factor of two or more."}}, "run_times": {"this_property": ["r²SCAN+rVV10 single point with band energies, 2 runs (6 atoms, 160 k-points): 8 s (bands at 1 k-point) and 12 s (bands at 104 k-points) on 4 vCPUs.", "r²SCAN+rVV10 single point with band energies, 4 runs (6 atoms, 160 k-points): from 6 s (bands at 272 k-points) to 6 s (bands at 320 k-points) on 16 vCPUs, summing to 24 s.", "BoltzTraP2, band interpolation and Boltzmann transport (6 atoms, 2 bands, 589 irreducible k-points): 6 s on 4 vCPUs (AMD EPYC).", "Together these used 8.1 vCPU-minutes."]}}